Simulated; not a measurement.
{"title": "Diffusion of Fe through V₂N, by V vacancies", "series": ["Fe in conducting nitrides, on a metal's site", "Guests in V₂N, on the V site"], "method": "Plane-wave PAW DFT in our DFT code, in a neutral periodic cell of the ideal crystal, of fixed size, at 0 K, with no zero-point energy or spin–orbit coupling. The learned potential PET-MAD-S 1.6 proposed starting structures, and gives none of the values. r²SCAN relaxed them with quicker settings: a 2×2×2 k-mesh, a smearing of 0.2 eV, coarser grids, larger cores for a host's late metals, and plane waves that fade out around 390 eV. r²SCAN's energies are single points at those structures, on a 6×6×6 mesh (interpolated from a coarser one) with that cutoff at 510 eV and a search for lower electronic and magnetic states, and are extrapolated from a smearing of 0.1 eV to none. PBEsol, RPBE and optB86b-vdW gave single points on the coarse mesh, with spin only where r²SCAN has moments and with those structures stretched to each one's own lattice, and take r²SCAN's correction for the mesh.", "search": "The potential found 23 forms and tried 92 paths between them. r²SCAN then made 15 relaxations, screened the saddles that could matter by single points, and made 20 climbing-image elastic bands, from bent starts. No saddle's vibrations were calculated. The search allows one vacancy, within 5.0 Å of the guest, and at most one host atom on a wrong site, so it leaves out clusters of vacancies. This is diffusion through the perfect lattice, while in a real film grain boundaries are often much faster.", "definitions": "The migration barrier is the highest saddle of the lowest path found on which the guest can travel without end, over the defect's lowest form. The pair has to travel as a whole, so the vacancy must also get round the guest, or leave it and come back. A binding energy is positive where the two attract. The activation energies are the highest saddle over the lone guest on its site, with and without the cost of making the vacancy, and hold at low temperature while few guests are paired. But where a vacancy costs less than the binding energy, most guests on these sites are paired in equilibrium, so the one with equilibrium vacancies counts from the pair, and equals the migration barrier. Clusters aren't allowed for. A guest that prefers another sort of site has to pay that difference too. A removed host atom goes to a reservoir at either of two limits. Each is where the host meets that pure element (body-centred cubic V; N₂ gas) or, if that comes first, where the other element's vacancies cost nothing. Each method has its own limits, which are named as in r²SCAN. These are outer bounds, which ignore antisites, the host's other compounds and any that the guest would form. A relaxation volume is by how much the defect would swell the crystal at a fixed shape (which the bulk modulus also assumes), and directions are on the conventional cell's three axes.", "known_errors": "Against measurements, the main method's activation energies with equilibrium vacancies, taken at a pure element's chemical potential or midway between the two and not at these records' narrower limits, were 51% off on average (2.25 eV, and at worst 101% too high, for Mo in MoSi₂) for 10 cases in TiC, ZrC, NbC, NiAl, MoSi₂, TiSi₂, CoSi₂ and TiN, and 9 were too high. That misses our mark for the values. The other functionals erred alike. The cell's size and the search's limits explain a part. The rest, which wasn't tested, is probably that real samples are off stoichiometry, and diffuse by clusters of defects or along boundaries. So diffusion in a real film may be many decades faster. The barrier wasn't checked apart from the other terms. In tests, a final mesh 1.6 times as dense moved 9 barriers by 0.01 eV on average (0.4% of their size, and 0.03 eV at most), and 21 vacancies' formation energies by 0.03 eV on average (1.4% of their size, and 0.13 eV at most). Cells of twice the size moved 14 barriers by 0.09 eV on average (3.0% of their size, and 0.39 eV at most), and 12 vacancies' formation energies by 0.07 eV on average (2.3% of their size, and 0.29 eV at most). VASP in our DFT code's place moved 7 barriers by 0.01 eV on average (0.3% of their size, and 0.02 eV at most), and 4 vacancies' formation energies by 0.01 eV on average (0.3% of their size, and 0.02 eV at most). The search can miss a lower path or form. Of 53 routes that a test searched again, twice as hard and with other potentials, 4 ended with a saddle or a resting form over 0.1 eV lower, and 2 with one that much higher, by up to 23% of the barrier. Binding energies are less sure in proportion. The denser mesh moved 7 of them by 0.03 eV on average (9% of their size, and 0.06 eV at most), and the larger cells moved 10 by 0.04 eV (10%, and 0.14 eV at most).", "host": {"name": "V₂N", "structure": "ε-Fe₂N type, a hexagonal metal with half its octahedral holes filled", "space_group": "P-31m (162)", "r²SCAN lattice constants, Å": [4.876, 4.876, 4.515], "r²SCAN bulk modulus, GPa": 287, "supercell": "108 sites, at least 10.75 Å from their images", "formation energy, eV per atom": {"r²SCAN": -1.1, "PBEsol": -1.12, "RPBE": -0.85, "optB86b-vdW": -1.1}, "r²SCAN mean Bader charges, e": {"V": 0.89, "N": -1.79}, "r²SCAN chemical potentials, in eV from the pure elements'": {"V-rich": {"V": 0.0, "N": -3.29}, "N-rich": {"V": -1.64, "N": 0.0}}}, "values": {"migration barrier, eV": {"r²SCAN": 2.54, "PBEsol": 2.54, "RPBE": 2.4, "optB86b-vdW": 2.44}, "vacancy's formation energy, eV": {"against pure V": {"r²SCAN": 2.77, "PBEsol": 3.0, "RPBE": 2.48, "optB86b-vdW": 2.88}, "V-rich": {"r²SCAN": 2.77, "PBEsol": 3.0, "RPBE": 2.48, "optB86b-vdW": 2.88}, "N-rich": {"r²SCAN": 1.13, "PBEsol": 1.31, "RPBE": 1.21, "optB86b-vdW": 1.23}}, "activation energy with equilibrium vacancies, eV": {"V-rich": {"r²SCAN": 5.05, "PBEsol": 5.12, "RPBE": 4.56, "optB86b-vdW": 4.93}, "N-rich": {"r²SCAN": 3.41, "PBEsol": 3.44, "RPBE": 3.29, "optB86b-vdW": 3.29}}, "binding energy of the lowest pair, eV": {"r²SCAN": 0.26, "PBEsol": 0.42, "RPBE": 0.32, "optB86b-vdW": 0.38}, "activation energy at a fixed concentration of vacancies, eV": {"r²SCAN": 2.29, "PBEsol": 2.12, "RPBE": 2.08, "optB86b-vdW": 2.05}, "r²SCAN binding energy of a pair 4.88 Å apart, partly with the quicker settings, eV": 0.0, "the path's highest hop that moves the guest": {"in which": "the guest moves 3.03 Å", "its top over the lowest pair, eV": {"r²SCAN": 1.61, "PBEsol": 2.19, "RPBE": 1.78, "optB86b-vdW": 1.99}}, "directions": "That barrier is for travel within the (0 0 1) plane or any equivalent. A vacancy that goes further than 5.0 Å from the guest wasn't tried, and might open more directions at that barrier.", "migration barrier in all three dimensions (an upper bound), eV": {"r²SCAN": 2.67, "PBEsol": 2.78, "RPBE": 2.63, "optB86b-vdW": 2.65}, "agreement": "r²SCAN, PBEsol, RPBE and optB86b-vdW put the migration barrier from 2.40 to 2.54 eV, a spread of 6% of r²SCAN's value."}, "rates": {"about": "Each is log₁₀ of a rate in s⁻¹, as ν exp(−E/kT) with that functional's energy. ν is 5.6 THz, the frequency in a sine-shaped well of the limiting hop's r²SCAN height, length and mass. That leaves out the entropy and the number of equivalent hops, which can add two or more decades, and an error of 0.1 eV is 0.75 decades at 400 °C.", "one pair's passages over the highest saddle": {"100 °C": {"r²SCAN": -21.6, "PBEsol": -21.6, "RPBE": -19.7, "optB86b-vdW": -20.2}, "400 °C": {"r²SCAN": -6.3, "PBEsol": -6.3, "RPBE": -5.2, "optB86b-vdW": -5.5}, "800 °C": {"r²SCAN": 0.8, "PBEsol": 0.8, "RPBE": 1.5, "optB86b-vdW": 1.3}}}, "the lowest form, in r²SCAN": {"form": "The guest is on a site of V, 0.15 Å from its centre. Empty site: V (2.9 Å from the guest).", "guest's nearest atoms' distances, Å": {"N": [1.92, 1.97, 1.97]}, "guest's Bader charge, e": 0.44, "guest's Bader volume, Å³": 12.4, "guest's moment, μB": 2.42, "relaxation volume, Å³": -3.5, "guest's moment in the other methods, μB": {"PBEsol": 0.7, "RPBE": 1.65, "optB86b-vdW": 1.07}, "atoms around the guest (x y z from it, Å)": "N -0.73 1.27 1.24; N -0.77 -1.49 -1.04; N 1.67 -0.07 -1.04; V -1.59 -0.10 -2.20; V 0.89 1.33 -2.20; V -2.39 1.33 0.12; V 0.05 2.74 0.12; V 0.85 -1.46 -2.18; V -2.36 -1.47 0.12; V 2.45 1.31 0.12; V -1.58 -0.13 2.35; V 0.90 1.30 2.35; V 0.04 -2.87 0.14; V 2.46 -1.47 0.14; N -3.20 -0.08 -1.03; N 1.67 2.73 -1.03"}, "the highest saddle, in r²SCAN": {"on a hop in which": "an atom of V moves 2.77 Å", "that atom's nearest atoms' distances, Å": {"N": [1.9, 2.07, 2.4], "Fe": [2.29], "V": [2.45]}, "guest's nearest atoms' distances, Å": {"N": [1.94, 1.96, 1.96], "V": [2.29]}, "guest's Bader charge, e": 0.22, "guest's Bader volume, Å³": 11.6, "guest's moment, μB": 2.06, "relaxation volume, Å³": -1.3, "guest's moment in the other methods, μB": {"PBEsol": 0.0, "RPBE": 1.08, "optB86b-vdW": 0.0}, "atoms around the guest (x y z from it, Å)": "N -0.74 -1.54 -0.94; N 1.71 -0.12 -0.95; N -0.68 1.21 1.39; V 0.76 -0.07 2.16; V -1.56 -0.15 -2.10; V 0.94 1.30 -2.09; V -2.35 1.27 0.23; V 0.12 2.66 0.32; V 0.89 -1.51 -2.07; V -2.32 -1.53 0.23; V 2.53 1.24 0.19; V 0.09 -2.90 0.26; V 2.48 -1.50 0.26; V -1.67 -0.13 2.43; N -3.16 -0.12 -0.92; N 1.72 2.69 -0.90"}, "path": {"about": "Energies here are r²SCAN's with the quicker settings, over form A, which is the lowest with the final ones. These hops can be repeated without end, and each round advances the guest by 2.44 Å along [1 0 0] on average.", "forms": {"A": {"energy, eV": 0.0, "form": "The guest is on a site of V, 0.15 Å from its centre. Empty site: V (2.9 Å from the guest)."}, "B": {"energy, eV": 0.25, "form": "The guest is on a site of V, 0.11 Å from its centre. Empty site: V (2.7 Å from the guest)."}}, "hops": [{"from": "A", "to": "B", "in which": "an atom of V moves 2.77 Å", "top, eV": 2.55}, {"from": "B", "to": "B", "in which": "the guest moves 2.55 Å", "top, eV": 1.3}, {"from": "B", "to": "A", "in which": "an atom of V moves 2.77 Å", "top, eV": 2.55}, {"from": "A", "to": "A", "in which": "the guest moves 3.03 Å", "top, eV": 1.62}]}, "run_times": ["r²SCAN relaxation of the perfect supercell, in our DFT code (108 atoms): 55 s on 16 vCPUs (AMD EPYC).", "r²SCAN single points at the full cutoff, on the fine mesh with a search for lower electronic states, and on the coarse mesh, in our DFT code, 2 runs (107 to 108 atoms): 657 to 684 s each on 16 vCPUs (AMD EPYC).", "single points in PBEsol, RPBE, optB86b-vdW, in our DFT code, 2 runs (107 to 108 atoms): 103 to 105 s each on 8 vCPUs (AMD EPYC).", "relaxations of a reference crystal or molecule in each functional, in our DFT code, 8 runs (1 to 9 atoms): 8 to 49 s each on 8 vCPUs (AMD EPYC).", "a search for forms and paths with the learned potential PET-MAD-S 1.6, which only proposes structures (107 atoms): 599 s on 8 vCPUs (Intel Xeon).", "a stretch of the search for the lowest path, which is many r²SCAN relaxations and elastic bands, in our DFT code (107 atoms): 1,214 s on one H100.", "r²SCAN single points at the full cutoff, on the fine mesh with a search for lower electronic states, and on the coarse mesh, in our DFT code, 9 runs (107 to 108 atoms): 31 to 47 s each on one H100.", "single points in PBEsol, RPBE, optB86b-vdW, in our DFT code, 2 runs (107 to 108 atoms): 27 to 214 s each on one H100.", "a search for single sites' forms with the learned potential PET-MAD-S 1.6, which only proposes structures, 2 runs (107 to 108 atoms): 83 to 533 s each on 4 vCPUs (AMD EPYC).", "r²SCAN relaxations of one site, in our DFT code, 2 runs (107 to 108 atoms): 300 to 436 s each on 8 vCPUs (AMD EPYC, AMD EPYC 9755)."]}